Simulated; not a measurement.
{"material": "Rh(001) on NaF(001) (rock salt structure)", "family": "metal films on oxides and halides", "design": {"metal": "Rh(001)", "substrate": "NaF(001)"}, "interface": "Rh(001) on NaF(001) (rock salt structure)", "metal_structure": "fcc", "model": "A clean film on a clean face, at 0 K. It is strained to a common cell with at least six of its atoms to a layer, and never to a smaller one or a multiple of that, even where the two lattices match, so it usually meets the face at many different sites. The work of adhesion is the work to part them, or twice the metal's surface energy if that is less. The contact angle follows from it by the Young–Dupré equation.", "method": "r²SCAN+rVV10 with PAW at 450 eV, in the DFT code. The learned potential PET-MAD searched for the face's reconstruction and the film's placing, and DFT relaxed the lowest that it found, with the ceramic's lower half held and the film's outer layers rigid. There is no dipole correction. Each material's crystal and surface energy, and an insulator's band edges, were calculated once beforehand, and aren't among this design's timed runs.", "check_against_measurements": {"summary": "The work of adhesion was compared with published wetting, mostly read at second hand (Harding 1970, Ogino 1973, Li 1992, Gladkikh 2015, and others). Nearly all is of liquid drops, whose works were divided by 0.78, the median ratio of the liquids' measured tensions to the calculated surface energies. On 46 pairs, changes were 0.73 J/m² off, against 0.84 for predicting none, but changes of substrate alone were no better than predicting none, and Fe, Co and Ni on silica came out about 1 J/m² too low. So the least change is supported only for a change of metal. A single contact angle, fitted to all pairs, does better, at 0.60. Pairs that reacted in the laboratory were left out, though some are allowed here, such as Ti on MgO. The angle was not scored, and the height and the barrier are unchecked. Three pairs that were found later, on Y₂O₃ and BaTiO₃, were missed by 0.4 to 0.6 J/m², and leave those figures nearly as they are. Only 16 of the listed crystals were compared, so the rest are unchecked, as are films of Sb, Bi and compounds.", "properties": {"work of adhesion": {"bar": "missed, with an error in a change of 0.73 J/m² where at most 0.45 was allowed, and 73% of signs right where 80% were needed", "least_change_taken_as_resolved": "0.8 J/m²"}}, "failed": {"a work of adhesion's change between two substrates": "an error in a change of 0.68 J/m², against a bar of 0.45 and 0.60 for predicting no change"}}, "work_of_adhesion_J_per_m2": 0.47, "work_to_part_J_per_m2": 0.47, "work_to_part_before_sides_relax_J_per_m2": 0.53, "work_to_part_by_PET_MAD_J_per_m2": 0.22, "given_back_as_sides_relax_J_per_m2": {"film": 0.02, "ceramic": 0.04}, "contact_angle_degrees": 148, "metal_surface_energy_J_per_m2": 3.08, "ceramic_surface_energy_mean_of_both_faces_J_per_m2": 0.44, "first_layer_above_highest_ceramic_atom_angstrom": 2.47, "first_layer_to_nearest_ceramic_atom": {"Rh–F": {"least_angstrom": 2.33, "mean_angstrom": 3.16, "film_atoms": 13, "film_atoms_near_the_least": 1, "near_means_within_angstrom": 0.35}, "Rh–Na": {"least_angstrom": 2.98, "mean_angstrom": 3.19, "film_atoms": 13, "film_atoms_near_the_least": 12, "near_means_within_angstrom": 0.35}}, "in_the_top_angstrom_of_a_cell_of_the_bare_face": "1 F and 1 Na", "area_angstrom2": 94.0, "film_principal_strains": [0.0039, 0.0039], "angle_as_laid_between_film_shortest_in_plane_bond_and_face_shortest_repeat_degrees": 33.7, "k_mesh": [3, 3, 1], "electron_barrier_with_HSE06_edges_eV": 4.37, "ceramic_HSE06_gap_on_its_mesh_eV": 8.73, "barrier_range_over_the_middle_atoms_eV": 0.47, "barrier_definition": "The bulk's HSE06 conduction edge, lined up on the electrostatic potential at the slab's middle atoms, less the slab's r²SCAN+rVV10 Fermi level. The range is the span of those atoms' line-ups. That span is between single sites of a thin, relaxed slab, and isn't the mean's error. In 173 test designs the innermost atoms alone moved the mean by at most about 0.25 eV.", "bulk_HSE06_and_r2SCAN_edges_seconds_on_16_CPUs": 4, "structure_relaxed_by_PET_MAD": {"cell_angstrom": [[9.696, 0.0, 0.0], [0.0, 9.696, 0.0], [0.0, 0.0, 26.479]], "elements": ["F", "F", "F", "F", "F", "F", "F", "F", "F", "Na", "Na", "Na", "Na", "Na", "Na", "Na", "Na", "Na", "F", "F", "F", "F", "F", "F", "F", "F", "F", "Na", "Na", "Na", "Na", "Na", "Na", "Na", "Na", "Na", "F", "F", "F", "F", "F", "F", "F", "F", "F", "Na", "Na", "Na", "Na", "Na", "Na", "Na", "Na", "Na", "F", "F", "F", "F", "F", "F", "F", "F", "F", "Na", "Na", "Na", "Na", "Na", "Na", "Na", "Na", "Na", "Rh", "Rh", "Rh", "Rh", "Rh", "Rh", "Rh", "Rh", "Rh", "Rh", "Rh", "Rh", "Rh", "Rh", "Rh", "Rh", "Rh", "Rh", "Rh", "Rh", "Rh", "Rh", "Rh", "Rh", "Rh", "Rh", "Rh", "Rh", "Rh", "Rh", "Rh", "Rh", "Rh", "Rh", "Rh", "Rh", "Rh", "Rh", "Rh", "Rh", "Rh", "Rh", "Rh", "Rh", "Rh", "Rh", "Rh", "Rh", "Rh", "Rh", "Rh", "Rh"], "positions_angstrom": [[1.618, 1.613, 5.5], [1.618, 4.845, 5.5], [1.618, 8.077, 5.5], [4.85, 1.613, 5.5], [4.85, 4.845, 5.5], [4.85, 8.077, 5.5], [8.082, 1.613, 5.5], [8.082, 4.845, 5.5], [8.082, 8.077, 5.5], [0.001, 9.692, 5.533], [0.001, 3.228, 5.533], [0.001, 6.46, 5.533], [3.233, 9.692, 5.533], [3.233, 3.228, 5.533], [3.233, 6.46, 5.533], [6.465, 9.692, 5.533], [6.465, 3.228, 5.533], [6.465, 6.46, 5.533], [0.0, 0.0, 7.819], [0.0, 3.232, 7.819], [0.0, 6.464, 7.819], [3.232, 0.0, 7.819], [3.232, 3.232, 7.819], [3.232, 6.464, 7.819], [6.464, 0.0, 7.819], [6.464, 3.232, 7.819], [6.464, 6.464, 7.819], [1.616, 1.616, 7.819], [1.616, 4.848, 7.819], [1.616, 8.08, 7.819], [4.848, 1.616, 7.819], [4.848, 4.848, 7.819], [4.848, 8.08, 7.819], [8.08, 1.616, 7.819], [8.08, 4.848, 7.819], [8.08, 8.08, 7.819], [1.617, 1.619, 10.124], [1.616, 4.85, 10.12], [1.616, 8.084, 10.121], [4.868, 1.597, 10.156], [4.85, 4.851, 10.123], [4.87, 8.101, 10.154], [8.059, 1.6, 10.157], [8.08, 4.85, 10.123], [8.063, 8.103, 10.155], [0.007, 0.004, 10.116], [0.003, 3.237, 10.12], [0.004, 6.462, 10.119], [3.224, 0.0, 10.115], [3.229, 3.238, 10.12], [3.227, 6.462, 10.118], [6.464, 0.001, 10.084], [6.46, 3.242, 10.116], [6.464, 6.459, 10.115], [-0.003, 0.019, 12.425], [-0.003, 3.25, 12.426], [0.015, 6.474, 12.421], [3.24, -0.005, 12.422], [3.228, 3.236, 12.417], [3.236, 6.463, 12.41], [6.464, -0.01, 12.859], [6.454, 3.23, 12.426], [6.479, 6.474, 12.423], [1.631, 1.613, 12.424], [1.62, 4.85, 12.451], [1.608, 8.089, 12.422], [4.84, 1.648, 12.44], [4.857, 4.867, 12.429], [4.818, 8.073, 12.438], [8.108, 1.63, 12.436], [8.076, 4.846, 12.421], [8.092, 8.054, 12.435], [10.904, 6.625, 15.374], [12.403, 8.869, 15.367], [10.159, 0.655, 15.358], [11.658, 2.902, 15.382], [13.142, 5.138, 15.382], [14.629, 7.354, 15.403], [16.129, 9.611, 15.234], [13.872, 1.412, 15.406], [15.386, 3.641, 15.361], [16.868, 5.886, 15.364], [8.685, 8.113, 15.41], [17.624, 2.168, 15.413], [9.419, 4.383, 15.373], [9.038, 6.244, 17.188], [10.54, 8.495, 17.202], [8.282, 0.285, 17.185], [9.795, 2.521, 17.191], [11.277, 4.764, 17.206], [12.761, 7.003, 17.189], [14.278, 9.24, 17.183], [12.015, 1.03, 17.202], [13.521, 3.278, 17.19], [15.011, 5.501, 17.203], [16.495, 7.762, 17.182], [15.754, 1.766, 17.186], [17.242, 4.027, 17.2], [10.905, 6.628, 19.084], [12.397, 8.865, 19.084], [10.16, 0.661, 19.084], [11.651, 2.899, 19.084], [13.143, 5.136, 19.084], [14.634, 7.374, 19.084], [16.126, 9.611, 19.084], [13.889, 1.407, 19.084], [15.38, 3.644, 19.084], [16.872, 5.882, 19.084], [8.668, 8.12, 19.084], [17.618, 2.153, 19.084], [9.414, 4.39, 19.084], [9.041, 6.255, 20.978], [10.532, 8.492, 20.978], [8.295, 0.288, 20.978], [9.787, 2.526, 20.978], [11.278, 4.763, 20.978], [12.77, 7.001, 20.978], [14.262, 9.238, 20.978], [12.024, 1.034, 20.978], [13.516, 3.272, 20.978], [15.007, 5.509, 20.978], [16.499, 7.747, 20.978], [15.753, 1.78, 20.978], [17.245, 4.017, 20.978]]}, "structure_relaxed_by_DFT": {"cell_angstrom": [[9.696, 0.0, 0.0], [0.0, 9.696, 0.0], [0.0, 0.0, 26.479]], "elements": ["F", "F", "F", "F", "F", "F", "F", "F", "F", "Na", "Na", "Na", "Na", "Na", "Na", "Na", "Na", "Na", "F", "F", "F", "F", "F", "F", "F", "F", "F", "Na", "Na", "Na", "Na", "Na", "Na", "Na", "Na", "Na", "F", "F", "F", "F", "F", "F", "F", "F", "F", "Na", "Na", "Na", "Na", "Na", "Na", "Na", "Na", "Na", "F", "F", "F", "F", "F", "F", "F", "F", "F", "Na", "Na", "Na", "Na", "Na", "Na", "Na", "Na", "Na", "Rh", "Rh", "Rh", "Rh", "Rh", "Rh", "Rh", "Rh", "Rh", "Rh", "Rh", "Rh", "Rh", "Rh", "Rh", "Rh", "Rh", "Rh", "Rh", "Rh", "Rh", "Rh", "Rh", "Rh", "Rh", "Rh", "Rh", "Rh", "Rh", "Rh", "Rh", "Rh", "Rh", "Rh", "Rh", "Rh", "Rh", "Rh", "Rh", "Rh", "Rh", "Rh", "Rh", "Rh", "Rh", "Rh", "Rh", "Rh", "Rh", "Rh", "Rh", "Rh"], "positions_angstrom": [[1.618, 1.613, 5.5], [1.618, 4.845, 5.5], [1.618, 8.077, 5.5], [4.85, 1.613, 5.5], [4.85, 4.845, 5.5], [4.85, 8.077, 5.5], [8.082, 1.613, 5.5], [8.082, 4.845, 5.5], [8.082, 8.077, 5.5], [0.001, 9.692, 5.533], [0.001, 3.228, 5.533], [0.001, 6.46, 5.533], [3.233, 9.692, 5.533], [3.233, 3.228, 5.533], [3.233, 6.46, 5.533], [6.465, 9.692, 5.533], [6.465, 3.228, 5.533], [6.465, 6.46, 5.533], [0.0, 0.0, 7.819], [0.0, 3.232, 7.819], [0.0, 6.464, 7.819], [3.232, 0.0, 7.819], [3.232, 3.232, 7.819], [3.232, 6.464, 7.819], [6.464, 0.0, 7.819], [6.464, 3.232, 7.819], [6.464, 6.464, 7.819], [1.616, 1.616, 7.819], [1.616, 4.848, 7.819], [1.616, 8.08, 7.819], [4.848, 1.616, 7.819], [4.848, 4.848, 7.819], [4.848, 8.08, 7.819], [8.08, 1.616, 7.819], [8.08, 4.848, 7.819], [8.08, 8.08, 7.819], [1.614, 1.607, 10.103], [1.614, 4.846, 10.087], [1.612, 8.087, 10.104], [4.87, 1.592, 10.138], [4.856, 4.846, 10.101], [4.871, 8.099, 10.137], [8.057, 1.592, 10.146], [8.072, 4.845, 10.104], [8.06, 8.103, 10.144], [0.007, 0.0, 10.123], [0.003, 3.234, 10.104], [0.003, 6.46, 10.103], [3.226, -0.002, 10.116], [3.23, 3.234, 10.1], [3.23, 6.461, 10.1], [6.463, -0.002, 10.085], [6.462, 3.237, 10.12], [6.465, 6.456, 10.118], [-0.001, 0.014, 12.433], [0.002, 3.248, 12.35], [0.018, 6.458, 12.348], [3.235, -0.016, 12.4], [3.212, 3.233, 12.338], [3.228, 6.443, 12.338], [6.456, -0.016, 12.844], [6.444, 3.222, 12.418], [6.475, 6.459, 12.41], [1.625, 1.625, 12.394], [1.616, 4.845, 12.39], [1.611, 8.064, 12.397], [4.817, 1.646, 12.426], [4.833, 4.852, 12.394], [4.812, 8.05, 12.425], [8.11, 1.641, 12.432], [8.089, 4.837, 12.395], [8.105, 8.043, 12.428], [10.905, 6.631, 15.318], [12.4, 8.866, 15.305], [10.159, 0.664, 15.286], [11.656, 2.901, 15.323], [13.145, 5.142, 15.322], [14.629, 7.376, 15.356], [16.131, 9.618, 15.173], [13.889, 1.417, 15.357], [15.382, 3.647, 15.294], [16.876, 5.886, 15.3], [8.67, 8.115, 15.362], [17.627, 2.158, 15.363], [9.415, 4.391, 15.318], [9.036, 6.25, 17.143], [10.54, 8.5, 17.146], [8.283, 0.289, 17.136], [9.796, 2.519, 17.142], [11.28, 4.767, 17.15], [12.766, 7.01, 17.141], [14.281, 9.244, 17.136], [12.019, 1.033, 17.145], [13.527, 3.28, 17.141], [15.014, 5.506, 17.146], [16.498, 7.766, 17.136], [15.757, 1.769, 17.137], [17.244, 4.027, 17.146], [10.908, 6.63, 19.033], [12.399, 8.868, 19.033], [10.162, 0.664, 19.033], [11.654, 2.901, 19.033], [13.145, 5.138, 19.033], [14.637, 7.376, 19.033], [16.128, 9.614, 19.033], [13.891, 1.409, 19.033], [15.383, 3.647, 19.033], [16.874, 5.884, 19.033], [8.67, 8.122, 19.033], [17.62, 2.155, 19.033], [9.416, 4.393, 19.033], [9.043, 6.257, 20.927], [10.535, 8.495, 20.927], [8.297, 0.291, 20.927], [9.789, 2.528, 20.927], [11.281, 4.766, 20.927], [12.772, 7.003, 20.927], [14.264, 9.241, 20.927], [12.026, 1.036, 20.927], [13.518, 3.274, 20.927], [15.01, 5.511, 20.927], [16.502, 7.749, 20.927], [15.756, 1.782, 20.927], [17.247, 4.02, 20.927]]}, "notes_on_the_results": {"warnings": ["The ceramic's top, from which the height is taken, is at its highest F, and 0.44 Å above the bare face's. Of the atoms in its outer 1 Å, 1 of 9 F has risen by 0.45 Å. The rest have kept their heights within 0.1 Å."]}, "run_times": ["search of a film's placings with PET-MAD (124 atoms): 65 s on 16 vCPUs (AMD EPYC).", "r²SCAN+rVV10 relaxation of a slab, 5 runs (52 to 124 atoms): 29 to 296 s each on 16 vCPUs (AMD EPYC).", "r²SCAN+rVV10 levels of a slab (124 atoms): 80 s on 16 vCPUs (AMD EPYC)."]}